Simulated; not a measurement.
{"property": "capture of carriers at a defect's level", "host": "β-Si₃N₄", "formula": "Si3N4", "space_group": "P6_3/m", "defect": "Ge on a site of Si next to a vacancy of Si", "symbol": "Ge_Si–v_Si", "level": "(0/-1)", "method": "Every value is calculated by DFT, and not measured, in our plane-wave PAW DFT code. Each is under its method's name: the screened hybrid HSE06; DD-r²SCAN, which is r²SCAN with a share of 1/ε∞ = 0.248 of unscreened exact exchange; the middle-range hybrid HISS; or plain r²SCAN, whose gap is too narrow. The cell has 168 sites, on r²SCAN's lattice, with one mean-value k-point and smooth cutoffs centred on 480 eV (HSE06 and HISS) and 510 eV (DD-r²SCAN and r²SCAN). Each charge's start came from a search of many sites, shapes and spins in r²SCAN and HSE06, on an earlier build, or from further HSE06 relaxations that bettered it. HSE06 relaxed those starts. To find two states that a downhill path joins, one charge's structure is then given the other charge and relaxed. Each method relaxed both states at those spins, and followed each along the line through the minima, with closed shells kept unpolarised. Lower electronic states were searched for at both minima's structures, and not at the other points. The points take a looser SCF tolerance than the default, which moved a test's energy by under 0.2 meV. Where the carrier leaves its orbital on the defect, the difference of the two curves is extended as a straight line. Levels have Kumagai and Oba's correction (Phys. Rev. B 89, 195205), and count from that method's own band edges. The ions beyond the cell are added, as a second vibration that a point charge displaces, to the relaxation energies, Huang–Rhys factors, light, barriers and cross-sections. Cross-sections follow Alkauskas, Yan and Van de Walle (Phys. Rev. B 90, 075202), on each method's anharmonic curves. All take HSE06's electron–phonon coupling with the bands within 26 meV of the edge, uncorrected for the cell's charge, and a point charge's Sommerfeld factor at HSE06's harmonic mean mass. That analysis is by our own code. There is no spin–orbit coupling, dispersion term, vibrational entropy or narrowing of the gap by vibrations.", "lab_check": {"result": "This kind missed most of the marks that were set before it was compared with measurements. Only its levels passed. The figures are HSE06's, mostly for Si, Ge and GaN, and no gate oxide or silicon nitride was checked.", "levels": "Passed in HSE06 and DD-r²SCAN, and missed in the other two. 55 of 57 were found, and missed by 0.13 eV on average (10% of the gap), and by up to 0.67. DD-r²SCAN's missed by 0.13, HISS's by 0.18 and r²SCAN's by 0.28. Differences within a host missed by 0.14 eV, which is 90% of their mean size, though those over 0.2 eV had the right sign in 93% of pairs. The only three in oxides (Ga₂O₃ and ZnO) were all about 0.4 eV too shallow (34 to 71% of their depth). HSE06's gaps of GaN and AlN are 8% too narrow, and the other hybrids' 5 to 16% too wide. Oxides' gaps may be further off.", "relaxation_energies": "Missed. 20 were too large by 0.17 eV on average (53% of the measured mean), as an offset and not a factor, and the other hybrids' were larger still. In GaN about 0.07 eV of that comes from how the measured ones are defined. Changes within a host were good to 28%, and those over 0.1 eV had the right sign in 96% of pairs. Ten phonon energies were 37% too low, largely as they leave out the ions beyond the cell.", "light": "Missed. All 16 energies were too low, by 0.45 eV on average (17%; DD-r²SCAN's missed by 12% and HISS's by 11%) and by up to 1.3 in ZnO, though changes over 0.2 eV within a host all had the right sign. Ten widths in GaN were within 11% on average, but their order was unreliable.", "cross_sections": "Missed badly. 30 of 44 got a value. The 16 that release under three times their relaxation energy were off by a median factor of 10, and by up to 10⁵. The other 14 were off by a median factor of about 6,000, and by up to 10¹⁰ or more, nearly all too low, as were all 7 at attractive centres.", "barriers": "Missed. The cross-sections' own had a value for only 11, which missed by 0.02 eV on average, or as much as their size. Of the 16 classical barriers on the curves, 8 were under 0.1 eV, and the rest were 0.12 to 2.3 eV. So a high barrier or a small cross-section here doesn't show that the real capture is slow."}, "known_error": "A random sample, of 69 levels of 25 defects, was repeated in HSE06 in a cell about twice as large, at one k-point. In gaps over 2 eV the levels moved by 0.3% of the gap on average, the relaxation energies by 1.5% of their mean and the barriers by 5% of theirs. In narrower gaps those were 1.3%, 7% and 27%, the last mostly in a few cases. Cross-sections typically moved under twofold, but at worst by over 10⁵ (in Ge). By the later, fuller set of those repeats, about one in nine distances between the minima, and one in seven Huang–Rhys factors, moved by 10% or more. Searching 26 crossings in all coordinates changed their barriers by about 20% of their mean, and lowered 5 by over 0.1 eV. In a small cell, VASP's HSE06 repeated 172 sums of the two relaxation energies to 0.3% of their mean in the wider gaps, and to 0.5% in the narrower. In one more it ended in another electronic state, and was 55% higher. A barrier that rests on an extended curve is rough. Searching 61 defects again, with three times the random moves, found a lower state at 7 of their 183 stable charges (4%).", "definitions": "Q is the mass-weighted distance along the straight line from the higher charge's minimum (x = 0) to the lower's (x = 1). A charge's relaxation energy is its energy at the other's structure above its own minimum. Its phonon energy is from the cell's curvature along Q about that minimum, and its Huang–Rhys factor counts the phonons in its relaxation. A barrier on the curves is the least classical energy at which the two states meet, with the carrier at its band's edge. Tunnelling or a crossing off the line can make a real activation energy far lower, and a repulsive centre's field adds to it. Marcus's is (released − λ)²/4λ, for the mean relaxation energy λ, where the two are within twofold. A capture is inverted if it releases more than the final charge's relaxation energy. Light's energies are vertical ones, between the level and that band's edge. They're given where they lie in the gap and both charges keep the carrier on the defect, and don't show that it glows. A width is at half height, for a Gaussian. It takes one vibration along the line for all those in the cell, and so is narrower than they would give wherever soft and stiff ones both take part. A cross-section is for direct capture by many phonons alone, into one final structure, and is the coefficient over √(3kT/m), with the density-of-states mass. It leaves out capture through excited or hydrogen-like states, other vibrations, Auger capture and light, so a real one can be far larger. The carrier is taken to be in its band, though many oxides trap holes by themselves. A host's atom between the sites, with an empty site beside it, has sometimes just swung aside by about 1 Å, with its bonds whole. A small v is a vacancy.", "notes_with_values_in_HSE06_unless_they_name_another_method": ["Some of these results are doubtful; see the notes after them."], "band_gap_eV": {"HSE06": 5.77, "DD-r²SCAN": 6.95, "HISS": 6.62, "r²SCAN": 4.99}, "level_above_valence_band_eV": {"HSE06": 1.22, "DD-r²SCAN": 1.83, "HISS": 1.76, "r²SCAN": 0.64}, "distance_between_the_minima_u½Å": {"HSE06": 1.41, "DD-r²SCAN": 1.38, "HISS": 1.35, "r²SCAN": 1.29}, "longest_move_of_an_atom_Å": {"HSE06": 0.22, "DD-r²SCAN": 0.21, "HISS": 0.2, "r²SCAN": 0.2}, "part_of_each_relaxation_energy_from_ions_beyond_the_cell_eV": 0.21, "states": [{"charge": 0, "net_spin_μB": 0, "structure_in_HSE06": "One N lies between the sites, with 1 N at 1.48 Å, 1 Si at 1.75 Å and 1 Ge at 1.80 Å. One Ge lies 0.98 Å from a 4-fold site of Si, with 4 N at 1.80 to 1.89 Å. A 4-fold site of Si is empty, 2.81 Å from the N and 2.27 Å from the Ge. A 3-fold site of N is empty, 1.09 Å from the N and 1.60 Å from the Ge. The two empty sites are 1.73 Å apart. Those two atoms are 1.80 Å apart.", "relaxation_is_a_rough_one_from_an_extended_curve_in": "r²SCAN", "relaxation_energy_eV": {"HSE06": 0.81, "DD-r²SCAN": 0.91, "HISS": 0.97, "r²SCAN": 0.59}, "phonon_energy_meV": {"HSE06": 54, "DD-r²SCAN": 58, "HISS": 61, "r²SCAN": 49}, "Huang_Rhys_factor": {"HSE06": 13.0, "DD-r²SCAN": 14.0, "HISS": 14.0, "r²SCAN": 9.4}}, {"charge": -1, "net_spin_μB": 1, "structure_in_HSE06": "One N lies between the sites, with 1 N at 1.47 Å, 1 Si at 1.76 Å and 1 Ge at 1.80 Å. One Ge lies 0.97 Å from a 4-fold site of Si, with 4 N at 1.80 to 1.88 Å. A 4-fold site of Si is empty, 2.81 Å from the N and 2.28 Å from the Ge. A 3-fold site of N is empty, 1.09 Å from the N and 1.61 Å from the Ge. The two empty sites are 1.73 Å apart. Those two atoms are 1.80 Å apart.", "relaxation_energy_eV": {"HSE06": 0.88, "DD-r²SCAN": 0.99, "HISS": 1.03}, "phonon_energy_meV": {"HSE06": 58, "DD-r²SCAN": 63, "HISS": 66, "r²SCAN": 52}, "Huang_Rhys_factor": {"HSE06": 13.0, "DD-r²SCAN": 14.0, "HISS": 14.0, "r²SCAN": 9.1}}], "electron_capture": {"reaction": "Ge_Si–v_Si(0) + e⁻ → Ge_Si–v_Si(-1)", "centre": "neutral", "energy_released_eV": {"HSE06": 4.55, "DD-r²SCAN": 5.12, "HISS": 4.86, "r²SCAN": 4.35}, "barrier_rests_on_an_extended_curve_in": "HSE06, DD-r²SCAN, HISS and r²SCAN", "barrier_on_the_curves_eV": {"HSE06": "over 2.5", "DD-r²SCAN": "over 2.5", "HISS": "over 2.5", "r²SCAN": "over 2.5"}, "Marcus's_barrier_eV": {"HSE06": "over 2.5", "DD-r²SCAN": "over 2.5", "HISS": "over 2.5", "r²SCAN": "over 2.5"}, "emitted_light_eV": {"HSE06": 3.67, "DD-r²SCAN": 4.12, "HISS": 3.84, "r²SCAN": 3.75}, "its_width_at_0_K_eV": {"DD-r²SCAN": 0.61, "HISS": 0.63}, "absorbed_light_that_frees_the_carrier_eV": {"HSE06": 5.35, "DD-r²SCAN": 6.03, "HISS": 5.83}, "doubts_on_the_cross_section": "In HSE06 the capture releases over three times its relaxation energy, where one vibration gives far too little, and other routes usually take over.", "direct_multiphonon_cross_section_at_300_K_cm²": {"HSE06": "under 1e-24", "DD-r²SCAN": "under 1e-24", "HISS": "under 1e-24", "r²SCAN": "under 1e-24"}, "in_HSE06": {"coupling_eV_per_u½Å": 0.0051, "coupling_taken_at": "Ge_Si–v_Si(-1)", "Sommerfeld_factor_at_300_K": 1.0}}, "hole_capture": {"reaction": "Ge_Si–v_Si(-1) + h⁺ → Ge_Si–v_Si(0)", "centre": "attractive", "energy_released_eV": {"HSE06": 1.22, "DD-r²SCAN": 1.83, "HISS": 1.76, "r²SCAN": 0.64}, "barrier_rests_on_an_extended_curve_in": "HSE06, DD-r²SCAN and r²SCAN", "barrier_on_the_curves_eV": {"HSE06": 0.08, "r²SCAN": 0.0}, "Marcus's_barrier_eV": {"HSE06": 0.04, "DD-r²SCAN": 0.2, "HISS": 0.15, "r²SCAN": 0.0}, "emitted_light_eV": {"HSE06": 0.41, "DD-r²SCAN": 0.92, "HISS": 0.79}, "its_width_at_0_K_eV": {"DD-r²SCAN": 0.58, "HISS": 0.62}, "absorbed_light_that_frees_the_carrier_eV": {"HSE06": 2.1, "DD-r²SCAN": 2.83, "HISS": 2.79, "r²SCAN": 1.24}, "doubts_on_the_cross_section": "A value over 4.2e-14 cm² passes what s-wave scattering allows at 300 K, so it only shows that the capture is very fast.", "direct_multiphonon_cross_section_at_300_K_cm²": {"HSE06": 6.5e-14, "DD-r²SCAN": 4.9e-15, "HISS": 1.4e-14}, "its_range_among_the_hybrids_in_decades": 1.1, "in_HSE06": {"coupling_eV_per_u½Å": 0.26, "coupling_taken_at": "Ge_Si–v_Si(-1)", "Sommerfeld_factor_at_300_K": 21.0, "coefficient_at_300_K_cm³_per_s": 7.6e-07, "cross_section_cm²": {"150 K": 1.1e-13, "450 K": 5.7e-14}, "its_activation_energy_near_300_K_eV": -0.01}}, "agreement_between_methods": {"the_level_lies": {"in the gap's lower half": "HSE06, DD-r²SCAN, HISS and r²SCAN"}, "the_lower_barrier_on_the_curves_is": {"the hole's": "HSE06, DD-r²SCAN, HISS and r²SCAN"}, "the_electron's_capture_is": {"inverted": "HSE06, DD-r²SCAN, HISS and r²SCAN"}, "the_hole's_capture_is": {"inverted": "HSE06, DD-r²SCAN, HISS and r²SCAN"}, "range_of_λ_among_the_hybrids_as_percent_of_its_mean": 17}, "atoms_in_HSE06": {"orbital_that_takes_the_carrier": "By Löwdin's projections at x = 0.5 and one k-point, which can make like atoms differ, it has 70% on N6 (mostly p), and 3% on the half of the atoms that is furthest from the defect.", "bonds_and_near_distances_that_change_most_Å_from_0_to_-1": ["N1–N7 3.857 → 4.041", "N6–Si3 1.720 → 1.632", "Si2–N6 1.707 → 1.628", "N7–N6 3.109 → 3.178", "N6–N3 3.038 → 3.074", "Si2–N11 1.739 → 1.774", "Si2–N10 1.737 → 1.770", "Si2–N8 1.730 → 1.763", "Si4–N12 1.741 → 1.774"], "columns": "atom | place at x = 0, in Å from the defect's middle | move to x = 1, in Å | moments at x = 0 and 1, in μB | Bader charges likewise", "nearest_atoms": ["N1 | 1.14 -0.58 0.00 | 0.00 -0.01 0.00 | 0.00 0.00 | -1.31 -1.31", "Ge1 | -0.62 -0.96 0.00 | 0.00 -0.01 -0.01 | 0.00 0.00 | 2.22 2.21", "N2 | 1.87 -1.86 0.00 | 0.01 0.00 0.00 | 0.00 0.00 | -1.59 -1.59", "Si1 | 2.19 0.84 0.00 | -0.01 0.00 0.00 | 0.00 0.00 | 3.18 3.17", "N3 | -2.22 0.03 0.00 | 0.00 -0.03 0.01 | 0.00 0.00 | -2.11 -2.11", "N4 | -0.74 -1.97 1.54 | 0.00 -0.01 -0.01 | 0.00 0.00 | -2.17 -2.17", "N5 | -0.74 -1.97 -1.54 | 0.01 -0.01 -0.01 | 0.00 0.00 | -2.17 -2.17", "N6 | -0.91 2.29 -1.55 | 0.03 0.01 0.02 | 0.70 0.02 | -1.67 -2.30", "N7 | -0.92 2.29 1.56 | -0.19 0.06 0.08 | -0.70 0.69 | -1.67 -1.71", "N8 | 0.45 0.25 -2.85 | 0.00 0.00 -0.01 | 0.01 0.00 | -2.38 -2.39", "Si2 | -0.94 1.29 -2.94 | -0.01 0.05 0.09 | 0.05 0.00 | 3.19 3.18", "Si3 | -1.16 3.99 -1.46 | 0.00 -0.08 -0.01 | 0.05 0.00 | 3.18 3.18", "N9 | -2.01 4.39 0.00 | 0.03 0.08 -0.02 | 0.00 0.00 | -2.37 -2.39", "N10 | -2.35 0.29 -2.90 | 0.01 -0.03 0.00 | 0.03 0.00 | -2.38 -2.39", "Si4 | 1.79 3.56 -1.44 | -0.05 -0.01 -0.01 | 0.01 0.00 | 3.18 3.18", "N11 | -0.98 2.23 -4.40 | -0.01 -0.01 0.02 | 0.00 0.00 | -2.40 -2.40", "N12 | 3.19 4.60 -1.44 | -0.02 0.00 0.00 | 0.00 0.00 | -2.39 -2.38"]}, "curves_in_HSE06": {"columns": "x | Q in u½Å | the cell's energy in eV above its own minimum, of Ge_Si–v_Si(0) | of Ge_Si–v_Si(-1). Brackets mark a point that the curve leaves out, as one charge's electrons are changing their state there or before it, and a dash one that wasn't obtained.", "points": ["-1.87 | -2.65 | 2.593 | (3.893)", "-1.37 | -1.94 | 1.398 | (2.524)", "-0.90 | -1.28 | 0.604 | (1.576)", "-0.46 | -0.65 | 0.152 | (0.991)", "0.00 | 0.00 | 0.000 | (0.674)", "0.25 | 0.35 | 0.042 | 0.414", "0.50 | 0.71 | 0.163 | 0.190", "0.75 | 1.06 | 0.352 | 0.049", "1.00 | 1.41 | 0.601 | 0.000", "1.43 | 2.01 | (1.081) | 0.152", "1.84 | 2.60 | – | 0.612", "2.26 | 3.19 | – | 1.411", "2.68 | 3.79 | – | 2.612"]}, "host_crystal": {"primitive_cell_Å": ["0.0000 0.0000 -2.9061", "3.8027 -6.5865 0.0000", "-7.6055 0.0000 0.0000"], "supercell_matrix": [[0, 2, 1], [0, 1, -1], [-4, -1, 0]], "nearest_image_Å": 13.2, "means_over_directions_in_r²SCAN": {"optical_permittivity": 4.02, "static_permittivity": 7.75, "mean_longitudinal_optical_phonon_meV": 130}, "masses_of_one_band_and_valley_in_HSE06": {"electron": {"density_of_states": 0.71, "harmonic_mean": 0.47}, "hole": {"density_of_states": 1.0, "harmonic_mean": 0.96}}}, "notes_on_the_results": {"notes_with_values_in_HSE06_unless_they_name_another_method": ["This Ge_Si–v_Si(0) lies 1.01 eV above the lowest that was found at that charge, and so is metastable. The level between the two charges' lowest states is at 2.23 eV from the valence band's edge.", "Ge_Si–v_Si(0) has opposed moments, and may be a broken-symmetry stand-in for its true spin state.", "Ge_Si–v_Si(-1) is never the lowest charge (a negative U), by at least 0.32 eV: 0 and -2 are equal at 1.92 eV from the valence band's edge.", "In HSE06, DD-r²SCAN, HISS and r²SCAN Ge_Si–v_Si(-1) changes its electronic state on the way to the conduction band, probably as its remaining hole hops to the carrier's atom. Its curve is extended from before that change.", "In HSE06 the curves leave out one or more points at or between the minima, from where the energy or slope breaks from their trend, so barriers beyond that are less sure."]}, "run_times": ["HSE06 relaxation and search for lower electronic states in our DFT code, 4 runs (167 atoms): 21 to 62 s each on one H100.", "HSE06 in our DFT code: both charges' relaxations, the points of both curves, and the searches for lower electronic states (167 atoms): 194 s on one H100.", "HSE06 relaxation of the perfect supercell, and band edges in the primitive cell, in our DFT code (168 atoms): 27 s on one H200.", "HSE06 electron–phonon couplings with the band edges in our DFT code (167 atoms): 142 s on one H100.", "DD-r²SCAN in our DFT code: both charges' relaxations, the points of both curves, and the searches for lower electronic states (167 atoms): 243 s on one H100.", "DD-r²SCAN relaxation of the perfect supercell, and band edges in the primitive cell, in our DFT code (168 atoms): 17 s on one H200.", "HISS in our DFT code: both charges' relaxations, the points of both curves, and the searches for lower electronic states (167 atoms): 246 s on one H100.", "HISS relaxation of the perfect supercell, and band edges in the primitive cell, in our DFT code (168 atoms): 37 s on one H200.", "r²SCAN in our DFT code: both charges' relaxations, the points of both curves, and the searches for lower electronic states (167 atoms): 768 s on 32 vCPUs (AMD EPYC 9755).", "r²SCAN relaxation of the perfect supercell, and band edges in the primitive cell, in our DFT code (168 atoms): 12 s on 32 vCPUs (AMD EPYC)."]}